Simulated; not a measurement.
{"material": "A free film of anatase (I4₁/amd) TiO2 with (112) faces, 10 layers of cations thick, at its crystal's own lattice, bare", "series": ["A free film of anatase (I4₁/amd) TiO2 with (112) faces, at its crystal's own lattice, bare. What changes is the thickness."], "method": "Plane-wave PAW DFT in VASP 6.6.1, with static nuclei and a 600 eV cutoff, on a neutral periodic film of Ti20O40 with 14 Å of vacuum and a dipole correction. It was cut from the crystal's r²SCAN+rVV10 structure (indexed on a cell of 3.775, 3.775 and 9.530 Å at 90.0°, 90.0° and 90.0°), with a face of 5.338 × 5.462 Å at 90.0°. Energies are on a 2×2 k-mesh that is shifted off Γ. Levels are on a 2×2 one with Γ, which can miss a band's edge, and so are HSE06's energies, as differences from r²SCAN+rVV10's. One-shot HSE06 is HSE06's energy and levels on r²SCAN+rVV10's orbitals, without self-consistency. There is no vibrational energy, substrate or electrode. The learned potential PET-MAD, with an electrostatic term of ours, relaxed 159 arrangements of a face on 1 cut between the layers of cations, with the inside held, and then 10 whole films. With its steps, r²SCAN+rVV10 relaxed 1 structure. No larger cell was searched, and no other phase unless the film fell into it. Every atom was free, with no symmetry. The other functionals' values are single points on that structure and on its crystal's. By our own marks, a film keeps its phase if at most a twentieth of its middle layers' bonds break, as few are new, and as vectors they lie within 0.35 Å of the crystal's on average. A bond that moves by over 1.2 Å counts as broken.", "known_errors": ["r²SCAN+rVV10's bare surface energies, as means over Wulff shapes, against 17 measured on oxides, nearly all by calorimetry on powders: 28% off on average (our mark is 25%), and 7 are too large in size; the changes between them are 79% off (mark 50%), and 37 of 49 go the right way. This missed our marks. The measurements disagree too: monoclinic ZrO2 has 3.45 J/m² by its heat of solution (Radha et al., 2009), and 1.93 by that of adsorbing water (Drazin and Castro, 2015).", "r²SCAN+rVV10's shifts of the outer atoms, against 18 from diffraction on TiO2, Al2O3, MgO and ZnO: 64% off on average (our mark is 40%), and 12 are too large in size; 16 of 18 have the right sign. This missed our marks.", "The crystals' ionisation energies in HSE06, one-shot or self-consistent, against 9 from photoemission on oxides and GaN: 7% off on average (our mark is 10%), and 3 are too large in size; the changes between them are 71% off (mark 50%), and 24 of 27 go the right way. This missed our marks.", "A search with twice the effort, from another seed, found a lower form, by over 0.02 J/m², in 0 of 40 bare films that keep their phase. The largest gain was 0.00 J/m², or 0% of their mean surface energy.", "The records give the forms so found, but a film with no such start may have missed as much.", "In PBEsol, Quantum ESPRESSO's energies for each area differ from VASP's by 1.1% on average, in 82 of our bare films.", "On average over the 83 of our bare TiO2 films that had both, one-shot HSE06 differs from self-consistent HSE06 by 1.2% in the energy for each area, -0.04 eV (-0.4%) in the ionisation energy and +0.40 eV (+10.1%) in the gap.", "All these functionals put the anatase, brookite and α-PbO₂-type crystals under rutile, but calorimetry has the first two 27 and 7 meV per cation over it (Ranade et al., 2002), so comparisons of TiO2's phases are biased against rutile."], "thickness_at_the_crystal's_density_nm": 2.33, "r²SCAN+rVV10_phase": "Of the 60 bonds that its middle has as cut, it has broken 0, and it has made 0 new. As vectors they lie 0.02 Å from the crystal's. The coordination there is 6.0. So it keeps its phase.", "energies": {"about": "The film's energy over that of its crystal, for the area of its two faces, so it's their mean.", "surface_energy_J_per_m2": {"r²SCAN+rVV10": 1.182, "r²SCAN": 0.99, "PBEsol": 0.879, "LDA": 1.09, "one-shot HSE06": 0.858, "spread_as_percent_of_the_main_value": 27}, "the_compound's_usual_phase": "rutile (P4₂/mnm)", "the_film's_energy_over_that_phase's_crystal_meV_per_cation": {"r²SCAN+rVV10": 210.8, "r²SCAN": 137.7, "PBEsol": 96.5, "LDA": 162.5, "one-shot HSE06": 65.6}, "its_own_crystal's_part_of_that_meV_per_cation": {"r²SCAN+rVV10": -4.3, "r²SCAN": -42.5, "PBEsol": -63.4, "LDA": -35.8, "one-shot HSE06": -90.5}}, "r²SCAN+rVV10_stress": {"about": "The film's stress beyond its crystal's, as the mean of its two faces. It's positive where a face would shrink, and x is along the cell's first axis.", "surface_stress_N_per_m": {"xx": -1.43, "yy": -0.06, "xy": 0.0}}, "levels_eV": {"the_top's_vacuum_over_the_bottom's": {"r²SCAN+rVV10": -0.01, "r²SCAN": -0.01, "PBEsol": -0.01, "LDA": -0.01}, "about_the_edges": "Against the vacuum beside each face. The film's own edges are its last filled and first empty levels, wherever in the film they lie. The crystal's edges are those of the bulk, placed by the mean potential at the middle layers' cations, so they leave out surface states and confinement.", "the_film's_own_edges": {"r²SCAN+rVV10": {"top": {"ionisation_energy": 8.15, "electron_affinity": 5.56}, "bottom": {"ionisation_energy": 8.16, "electron_affinity": 5.57}, "gap": 2.59}, "one-shot HSE06": {"top": {"ionisation_energy": 8.85, "electron_affinity": 4.74}, "bottom": {"ionisation_energy": 8.86, "electron_affinity": 4.75}, "gap": 4.11}}, "the_crystal's_edges": {"r²SCAN+rVV10": {"top": {"ionisation_energy": 8.17, "electron_affinity": 5.63}, "bottom": {"ionisation_energy": 8.17, "electron_affinity": 5.63}, "gap": 2.54}, "one-shot HSE06": {"top": {"ionisation_energy": 8.87, "electron_affinity": 4.81}, "bottom": {"ionisation_energy": 8.87, "electron_affinity": 4.81}, "gap": 4.06}}}, "r²SCAN+rVV10_structure": {"about": "Coordinations are Hoppe's effective ones, with their weighted bond lengths. An anion's charge is Bader's, with its hydrogens'. A face's anions are those down to 1.2 Å under its outer layer of cations.", "space_group_within_0.05_A": "P2_1/c", "its_cut_leaves_two_like_faces": true, "the_crystal": {"coordination": 6.0, "bond_A": 1.945, "bader_charge_e": 2.36, "anions": ["4 O on 3 cations at 1.95 Å, -1.18 e"]}, "layers_of_cations_from_the_top": {"coordination": [4.2, 5.9, 6.0, 6.0, 6.0, 6.0, 6.0, 6.0, 5.9, 4.2], "bond_A": [1.855, 1.938, 1.944, 1.944, 1.945, 1.945, 1.944, 1.944, 1.938, 1.855], "bader_charge_e": [2.25, 2.36, 2.36, 2.36, 2.36, 2.36, 2.36, 2.36, 2.36, 2.25]}, "spacings_between_them_A": [2.283, 2.322, 2.322, 2.326, 2.326, 2.326, 2.322, 2.321, 2.283], "their_changes_from_the_crystal's_percent": [-2.0, -0.3, -0.3, -0.1, -0.1, -0.1, -0.3, -0.3, -2.0], "each_face's_anions_and_any_foreign_ones_inside": {"top": ["2 O on 2 cations at 1.84 Å, -1.08 e", "2 O on 3 cations at 1.95 Å, -1.14 e"], "bottom": ["2 O on 2 cations at 1.84 Å, -1.08 e", "2 O on 3 cations at 1.95 Å, -1.14 e"]}, "cell_A": [[5.338, 0.0, 0.0], [0.0, 5.462, 0.0], [0.0, 0.0, 36.8]], "fractional_positions": {"O": "0.7647 0.4310 0.8095; 0.9824 0.9312 0.8095; 0.7417 0.8071 0.7551; 0.0042 0.3072 0.7550; 0.4941 0.1877 0.7494; 0.2520 0.6876 0.7494; 0.5005 0.5656 0.6947; 0.2460 0.0656 0.6946; 0.7436 0.9453 0.6840; 0.0029 0.4453 0.6840; 0.7478 0.3134 0.6315; 0.9987 0.8135 0.6315; 0.4990 0.6867 0.6212; 0.2476 0.1867 0.6212; 0.2478 0.5542 0.5685; 0.4991 0.0542 0.5685; 0.7477 0.4273 0.5579; 0.9992 0.9273 0.5579; 0.9986 0.2944 0.5053; 0.7483 0.7943 0.5053; 0.2484 0.6667 0.4947; 0.4986 0.1667 0.4947; 0.2476 0.0337 0.4421; 0.4991 0.5337 0.4421; 0.7477 0.9069 0.4315; 0.9990 0.4070 0.4315; 0.7474 0.2745 0.3788; 0.9989 0.7746 0.3788; 0.2477 0.1479 0.3685; 0.4986 0.6479 0.3685; 0.5028 0.0163 0.3160; 0.2434 0.5163 0.3159; 0.7459 0.3961 0.3054; 0.0003 0.8961 0.3054; 0.7516 0.7741 0.2506; 0.9942 0.2741 0.2506; 0.5044 0.1549 0.2450; 0.2412 0.6550 0.2449; 0.4823 0.5310 0.1905; 0.2646 0.0311 0.1905", "Ti": "0.9601 0.6534 0.7830; 0.7863 0.1534 0.7830; 0.4823 0.8832 0.7210; 0.2641 0.3832 0.7210; 0.7558 0.6318 0.6579; 0.9907 0.1318 0.6579; 0.2519 0.8719 0.5948; 0.4949 0.3718 0.5948; 0.9965 0.6110 0.5316; 0.7505 0.1111 0.5316; 0.4964 0.8499 0.4684; 0.2505 0.3499 0.4684; 0.9946 0.0893 0.4052; 0.7519 0.5892 0.4052; 0.4905 0.3297 0.3421; 0.2557 0.8297 0.3421; 0.9821 0.5786 0.2790; 0.7640 0.0787 0.2790; 0.4599 0.8087 0.2170; 0.2863 0.3088 0.2170"}}, "run_times": ["a crystal's r²SCAN+rVV10 relaxation in VASP, with steps from PET-MAD, 2 runs (6 atoms): 218 to 370 s each on 8 vCPUs (AMD EPYC, Intel Xeon).", "a search of the faces with the learned potential PET-MAD, 2 runs (60 atoms): 120 to 303 s each on 16 vCPUs (Intel Xeon).", "a film's r²SCAN+rVV10 relaxation in VASP, with steps from PET-MAD (60 atoms): 1,414 s on 16 vCPUs (AMD EPYC).", "a film's single points in VASP, in r²SCAN+rVV10, r²SCAN, PBEsol and the LDA, with Bader's charges by critic2 (60 atoms): 2,319 s on 16 vCPUs (Intel Xeon).", "a film's one-shot HSE06 single point in VASP, after one in r²SCAN+rVV10 (60 atoms): 1,312 s on 16 vCPUs (AMD EPYC).", "a crystal's single points in VASP, in r²SCAN+rVV10, r²SCAN, PBEsol and the LDA, with Bader's charges by critic2, 3 runs (6 atoms): 137 to 302 s each on 8 vCPUs (AMD EPYC).", "a crystal's one-shot HSE06 single point in VASP, after one in r²SCAN+rVV10, 3 runs (6 atoms): 66 to 351 s each on 8 vCPUs (AMD EPYC, Intel Xeon)."]}